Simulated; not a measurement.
{"formula": "LuNi2B2C", "space_group": "I4/mmm", "property": "sound speeds, the Debye temperature, and rough estimates of the thermal conductivity", "method": {"name": "Christoffel's equation for sound, starting from the crystal as relaxed in optB88-vdW", "program": "VASP 6.6.1", "run_in": "optB88-vdW", "by_quantity": ["Debye temperature, longitudinal speed of sound, transverse speed of sound: optB88-vdW, from the elastic constants"], "in_general": "The elastic constants, from strained cells in the ground state's own method, give the speeds and the Debye temperature. Cahill's model gives the conductivity of a glass, and Slack's formula a rough one for the crystal, with no scattering calculated and the anharmonicity guessed from Poisson's ratio. In our test on 51 measured crystals, with r²SCAN's elastic constants, Slack's was typically off by a factor of 2.6, either way. The ground state's own program gives the stresses. Our own scripts fit the elastic constants to them, and apply the published formulas."}, "structure": {"cell": {"a": 3.47, "c": 10.552}, "sites": [["Lu", "2a", 0, 0, 0], ["Ni", "4d", 0, 0.5, 0.25], ["B", "4e", 0, 0, 0.3592], ["C", "2b", 0, 0, 0.5]], "relaxed_in": "optB88-vdW", "starting_structure": "a calculated one from the Materials Project"}, "values": {"longitudinal_sound_speed_of_a_polycrystal_in_km/s": 5.82, "shear_sound_speed_of_a_polycrystal_in_km/s": 2.95, "Debye_mean_of_the_sound_speeds_in_km/s": 3.26, "highest_sound_speed_in_any_direction_in_km/s": 6.48, "lowest_sound_speed_in_any_direction_in_km/s": 2.55, "acoustic_impedance_of_a_polycrystal_in_MRayl": 49.6, "Debye_temperature_from_the_elastic_constants_in_K": 442, "least_lattice_thermal_conductivity_at_300_K_by_Cahill's_model_in_W/(m_K)": 1.15, "lattice_thermal_conductivity_at_300_K_by_Slack's_formula_in_W/(m_K)": null}, "notes_on_the_results": {"notes": ["Sound, from the elastic constants by VASP's optB88-vdW: in a polycrystal 5.82 km/s lengthwise and 2.95 in shear, from a bulk modulus of 190 GPa, a shear modulus of 74.0 GPa and a density of 8.52 g/cm³. Its acoustic impedance is 49.6 MRayl.", "The three waves' speeds in km/s are 5.70, 4.03 and 2.55 along a; 5.99, 2.55 and 2.55 along c. Over all directions they range from 2.55 to 6.48.", "Debye temperature: 442 K, from a mean speed of 3.26 km/s, which is over the single crystal's directions and weights the slowest waves most.", "Cahill's model gives 1.15 W/(m K) at 300 K for the conductivity that its lattice would have as a glass, which is roughly the least that it could have.", "In optB88-vdW it is a metal, whose electrons carry and scatter heat, so Slack's estimate is left out."]}, "run_times": {"this_calculation": ["The learned potential PET-OMat, finite-difference Hessian to precondition DFT's relaxation, 4 runs (6 atoms): 8 to 9 s each on 4 vCPUs (Intel Xeon), summing to 34 s.", "VASP, optB88-vdW relaxation in a fixed cell for the elastic constants, 4 runs (6 atoms, 20×20×20 k-mesh): from 36 min (3 steps) to 2.0 h (5 steps) on 16 vCPUs, summing to 4.4 h.", "Together these used 71 vCPU-hours."]}}